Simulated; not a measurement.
{"property": "migration barrier, by several methods", "host": "ZrSiO4", "host_structure": "zircon-type", "defect": "interstitial F", "charge": 1, "unpaired_electrons": 0, "definition": "The highest point of the lowest path that was found on which the guest can travel without end in at least one direction, counted from the defect's lowest form (a form is a relaxed local minimum), at a fixed charge and spin. As for diffusion in equilibrium, the path needn't pass through that form, though a guest that starts there has to get out of it first. The guest may take a host atom's site while that atom stays beside it (within 3.3 Å for the lowest form, unless the path has a lower one, and about 4.7 Å on the way, or 0.3 Å more in the larger cell). It leaves out the energy to form the defect, and any trapping at others. That path is r²SCAN's, for travel along [0 1 0]. A rough first look in r²SCAN tried the charges +1 and −1. This one was taken as the lowest of those over part of the gap. It needn't be the stable one at a given Fermi level.", "in_every_method": "The structures are r²SCAN's, in fixed supercells on the host's r²SCAN lattice, and the other methods' values are at those. A method shares the doubts of those that it builds on. There is no zero-point, thermal or spin–orbit term, and the two functionals have no added dispersion term. The values are for supercells with no spin polarisation, and a state with opposite moments on two parts of the defect can be lower. A charged cell has a uniform background, and no correction, which would nearly cancel in a barrier.", "check_against_measurements": "The only measured barriers of interstitials in oxides were of H, Li and He in TiO₂, SnO₂ and In₂O₃. The methods agreed far better with each other than with those. The search can miss a lower form or path, which no later method would mend, and a measured barrier can include trapping or be along a harder direction.", "methods": [{"method": "r²SCAN", "program": "dft", "how": "Plane-wave PAW DFT, on the host's r²SCAN lattice, with the supercell fixed and all atoms free. Forms were relaxed from many starts and joined by climbing-image elastic bands, in r²SCAN at 420 eV, in 96 sites with one mean-value k-point. The search then went on from its low forms and hops in 324 sites with the Γ point. In all it took 142 relaxations and 132 bands in r²SCAN. r²SCAN's barrier is from single points on the deciding structures, at 520 eV with one mean-value k-point. Those runs were made earlier, and aren't among the times below.", "known_error": "It missed 5 measured barriers in oxides by 0.42 eV on average (at worst 1.16 too low).", "doubts": ["Some of these results are doubtful; see the notes after them."], "barrier_eV": 1.71, "notes_on_the_results": {"doubts": ["At the highest saddle the closed shell isn't the lowest electronic state. With opposite spins free to part, and no net moment, a single point is lower in HSE06, on r²SCAN's structure in the smaller cell, by 0.11 eV; in HSE06, at its own highest saddle in the smaller cell, by 0.05 eV. The barrier as calculated is the closed shell's, and so may be too high, though another hop, which wasn't tested, could limit its fall. That was in the earlier runs, in which HSE06 also relaxed the structures."]}}, {"method": "HSE06", "program": "dft", "how": "r²SCAN's value, plus the change from r²SCAN to HSE06 in self-consistent single points, in 96 sites at 520 eV with one mean-value k-point.", "known_error": "It missed 5 measured barriers in oxides by 0.44 eV on average (at worst 1.17 too low).", "barrier_eV": 2.33}, {"method": "RPA+ on r²SCAN's orbitals", "program": "dft", "how": "r²SCAN's value, plus the change from r²SCAN to exact exchange with random-phase correlation and a local short-range correction, evaluated once on r²SCAN's orbitals. That is for the whole cell of 96 sites at 500 eV, without the cores' correlation, at the one k-point (½, ½, 0).", "known_error": "It missed 5 measured barriers in oxides by 0.47 eV on average (at worst 1.16 too low). Another k-point moved its change by up to 0.24 eV in a test with a small gap, and by 0.03 or less in four others.", "barrier_eV": 1.83, "each_run_with_its_scf": ["18.9 minutes on 32 vCPUs, with 21 GiB", "19.7 minutes on 32 vCPUs, with 21 GiB"]}, {"method": "RPA+ on HSE06's orbitals", "program": "dft", "how": "HSE06's value, plus the change from HSE06 to exact exchange with random-phase correlation and a local short-range correction, evaluated once on HSE06's orbitals. That is for the whole cell of 96 sites at 500 eV, without the cores' correlation, at the one k-point (½, ½, 0).", "known_error": "It missed 5 measured barriers in oxides by 0.47 eV on average (at worst 1.16 too low). Other k-points moved its change by up to 0.05 eV in five hops in Si and Ge.", "barrier_eV": 1.93, "each_run_with_its_scf": ["27.4 minutes on 32 vCPUs, with 32 GiB", "28.6 minutes on 32 vCPUs, with 32 GiB"]}, {"method": "CCSD(T) embedded in RPA+", "program": "dft", "how": "The value in RPA+ on HSE06's orbitals, plus the change when coupled cluster with singles, doubles and perturbative triples replaces it for 46 electrons on and around 1 F, 3 O, 3 Si and 2 Zr, in the same cell and at the same k-point. It keeps about 8 to 11 virtual natural orbitals for each occupied one, with an MP2 correction for more. The rest of the crystal stays in RPA+.", "known_error": "It missed 5 measured barriers in oxides by 0.46 eV on average (at worst 1.13 too low). A larger region or more virtual orbitals moved it by up to 0.03 eV in five simple closed-shell hops.", "doubts": ["Some of these results are doubtful; see the notes after them."], "barrier_eV": 2.12, "each_run_with_its_scf_and_rpa": ["48.9 minutes on 32 vCPUs, with 32 GiB", "46.0 minutes on 32 vCPUs, with 32 GiB"], "notes_on_the_results": {"doubts": ["A doubles amplitude reaches 0.19, so one determinant may be a poor start."]}}], "warnings_in_those_runs": {"correlation_precision": "With these settings, the correlated method runs partly below double precision."}, "structures": {"about": "r²SCAN's places in the smaller cell, in Å, of the atoms near the change, at the minimum and then at the saddle, where like atoms are paired by nearness. The saddle needn't lie beside the minimum, so the arrows needn't show a single hop, and an atom's periodic image may be nearer to the guest than the place that is shown. A star marks CCSD(T)'s region.", "unit_cell_ang": [[6.624, 0.0, 0.0], [0.0, 6.624, 0.0], [0.0, 0.0, 5.988]], "supercell_ang": [[-6.624, 6.624, 5.988], [6.624, -6.624, 5.988], [6.624, 6.624, -5.988]], "atoms": ["F* 0.00 0.00 0.00 → -0.03 1.56 0.07", "O* -0.69 -0.61 2.20 → 0.06 -0.21 0.29", "O* -0.72 0.44 3.22 → -0.82 -0.04 2.68", "Si* 1.42 -0.07 -0.79 → 1.39 -0.12 -0.75", "Si* -2.17 -0.01 3.92 → -2.02 -0.08 3.79", "O* 0.07 3.18 -0.27 → 0.05 3.34 -0.15", "Zr* 1.39 -0.08 2.45 → 1.31 -0.08 2.37", "Zr* -2.20 -0.13 0.71 → -2.15 -0.09 0.81", "Si* 1.28 3.19 0.82 → 1.38 3.25 0.88", "O 1.39 1.15 -1.81 → 1.38 1.10 -1.82", "O 1.25 1.95 1.88 → 1.38 2.04 1.96", "O -2.14 -2.23 1.16 → -2.03 -2.17 1.23", "O 2.43 -0.08 0.44 → 2.49 -0.07 0.42", "O -3.22 -0.09 2.71 → -3.27 -0.11 2.74", "O -2.26 1.17 5.00 → -2.03 1.13 4.87", "O -2.10 1.12 -1.12 → -2.18 1.12 -1.11", "O -2.00 1.94 1.24 → -2.18 2.01 1.24", "O 1.48 1.15 4.29 → 1.27 1.13 4.25", "O 1.34 -1.32 -1.79 → 1.34 -1.35 -1.77", "O 1.36 -2.17 1.89 → 1.25 -2.15 1.87", "O -2.07 -1.31 -1.13 → -2.07 -1.31 -1.10", "O -2.05 -1.28 4.89 → -2.01 -1.31 4.86", "O -0.83 3.20 3.41 → -0.81 3.22 3.35", "Zr -2.03 3.22 -0.67 → -2.14 3.22 -0.67", "O 1.27 -1.29 4.25 → 1.26 -1.30 4.23", "Si 1.30 -0.07 5.34 → 1.27 -0.09 5.32", "O -0.82 -3.38 3.35 → -0.82 -3.40 3.38", "Si -2.05 -0.09 -2.20 → -2.06 -0.09 -2.18", "O 2.50 3.22 -0.25 → 2.49 3.20 -0.28", "Si -2.05 -3.40 2.29 → -2.03 -3.39 2.30", "Zr 1.28 3.24 -2.19 → 1.31 3.22 -2.23", "Si -2.03 3.17 2.31 → -2.06 3.23 2.32", "O -0.81 3.23 -2.59 → -0.82 3.18 -2.55", "O 0.05 -3.36 -0.24 → 0.06 -3.39 -0.27", "O 0.05 -0.03 6.36 → 0.05 -0.10 6.39"]}, "run_times": ["r²SCAN single point, in the DFT code, 2 runs (97 atoms): 11 s each on 16 vCPUs (AMD EPYC).", "HSE06 single point, in the DFT code, 2 runs (97 atoms): 47 to 48 s each on 16 vCPUs (AMD EPYC).", "RPA+ single point on r²SCAN's orbitals, in the DFT code, 2 runs (97 atoms): 1,134 to 1,182 s each on 32 vCPUs (AMD EPYC).", "RPA+ single point on HSE06's orbitals, in the DFT code, 2 runs (97 atoms): 1,644 to 1,718 s each on 32 vCPUs (AMD EPYC).", "CCSD(T) within RPA+ single point on HSE06's orbitals, in the DFT code, 2 runs (97 atoms): 2,760 to 2,936 s each on 32 vCPUs (AMD EPYC)."]}